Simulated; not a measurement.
{"formula": "VW", "space_group": "Pm-3m", "property": "Bader charges", "method": {"name": "r²SCAN, with Bader's analysis of the density", "program": "our DFT code", "known_error": "In our tests on over 100 crystals, our DFT code's and VASP's mean charges of an element differed by 0.01 e in the median, and by about 0.3 e at most, in perchlorates, where our DFT code's match a calculation with all the electrons."}, "notes": ["A Bader charge is not an oxidation state: in a salt it's usually smaller, and in an alloy it also counts how the atoms share the space.", "Our own script averages the atoms' charges, and gives any maximum of the density on a bond between two like atoms of a non-metal or metalloid to those atoms.", "Electrons between the atoms, as in an electride, count as an atom's unless the density has a maximum there.", "The values leave out spin–orbit coupling."], "structure": {"cell": {"a": 3.066}, "sites": [["V", "1a", 0, 0, 0], ["W", "1b", 0.5, 0.5, 0.5]], "relaxed_in": "r²SCAN", "starting_structure": "a calculated one from the Open Quantum Materials Database"}, "values": {"mean_charges_e": {"V": 0.73, "W": -0.73}, "mean_basin_volumes_Å3": {"V": 10.1, "W": 18.7}}, "ground_state": {"method": "r²SCAN", "program": "our DFT code", "energy_above_hull_meV_per_atom": 3, "magnetic_order": "none"}, "run_times": {"this_property": ["Our DFT code, r²SCAN single point with Bader charges (2 atoms, 6,750 k-points): 4 s on 4 vCPUs (AMD EPYC)."]}}